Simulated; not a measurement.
{"material": "amorphous B₃₆Ge₃₄Si₃₀ oxide", "family": "silicate glasses and oxynitrides", "design": {"base": "Si", "second": "B", "second_percent": 36, "third": "Ge", "third_percent": 34, "fourth": null, "fourth_percent": 0, "nitrogen": 0}, "nominal_atomic_percent": {"B": 12.77, "Ge": 12.06, "O": 64.54, "Si": 10.64}, "method": "One cell of this glass, which learned potentials quenched from the melt and DFT then relaxed. One cell's values scatter about the glass's. Springs kept the hot anions from pairing. So fast a quench leaves more disorder than a real glass has, and the composition may really crystallise or unmix. VASP then calculated the cells in r²SCAN+rVV10 at one k-point, without spin. A learned potential proposes how the ions follow a strain or a field, and directions in which it slides are pinned. That can leave one cell's modulus a fifth too high. The moduli are Voigt's averages, an upper bound. Neighbours are counted within 1.32 times the cation's usual distance to its three nearest anions, and their means are over the cations. The mean bond length averages each kind of bond's median. The formation energy is from the elements' crystals and molecules, with no correction. The electrons' responses are plain r²SCAN's. The spectrum is of independent electrons on a finer mesh, with the empty bands raised by HSE06's shift. Tauc's line is fitted where α is 30,000 to 200,000 per cm, and no gap is given where it ends well below the cells' lowest transitions. The index is at 633 nm, from ε∞ in a finite field, with that spectrum's dispersion.", "check_against_measurements": {"summary": "Against measurements on dense films and bulk glasses of oxides and oxynitrides, this method's mean error, and its root-mean-square error in a change, were: density 1% low and 5% (45 cases); Young's modulus 18% low and 21% (29 cases); index 1% high and 3% (34 cases); dielectric constant κ 3% low and 37% (76 cases); Tauc gap 13% low and 23% (31 cases, and 1 with no value). Over amorphous materials of all sorts, they were 1% high and 2% for 50 bond lengths, and 1% high and 13% for 53 coordination numbers. No formation energy or thermal conductivity was compared.", "properties": {"density": {"bar": "met", "least_change_taken_as_resolved": "12%"}, "Young's modulus": {"bar": "missed, with an error in a change of 21% (23% among films), against a bar of 11% and 64% for predicting no change", "least_change_taken_as_resolved": "26%"}, "refractive index": {"bar": "missed, with an error in a change of 4.1% among films, against a bar of 3.5% and 19% for predicting no change", "least_change_taken_as_resolved": "7%"}, "dielectric constant κ": {"bar": "missed, with an error in a change of 37% (45% among films), against a bar of 15% and 90% for predicting no change", "least_change_taken_as_resolved": "57%"}, "Tauc gap": {"bar": "missed, with an error in a change of 23%, against a bar of 9% and 39% for predicting no change", "least_change_taken_as_resolved": "26%"}, "mean bond length": {"bar": "missed, with an error in a change of 2.7% among films, against a bar of 2% and 22% for predicting no change", "least_change_taken_as_resolved": "4%"}, "mean coordination number": {"bar": "missed, with an error in a change of 13% (15% among films), against a bar of 10% and 69% for predicting no change", "least_change_taken_as_resolved": "17%"}}}, "atoms_in_the_cell": {"B": 14, "Ge": 12, "O": 67, "Si": 11}, "density_g_per_cm3": 2.635, "youngs_modulus_gpa": 39.181, "mean_coordination": 3.622, "mean_bond_length_angstrom": 1.587, "formation_energy_ev_per_atom": -2.376, "bulk_modulus_gpa": 27.957, "shear_modulus_gpa": 15.469, "failures": [], "structure_from_the_learned_potential": {"cubic_cell_side_angstrom": 11.504, "positions_angstrom": {"B": [[8.7, 7.958, 1.851], [2.348, 10.767, 11.36], [3.066, 6.092, 6.856], [2.05, 4.099, 7.649], [3.325, 4.167, 2.169], [9.206, 4.27, 1.007], [10.153, 2.677, 10.984], [9.521, 9.332, 6.085], [6.154, 1.744, 10.95], [1.876, 6.239, 4.607], [11.404, 3.162, 7.481], [7.422, 11.229, 0.016], [3.019, 3.142, 5.604], [9.998, 7.123, 9.29]], "Ge": [[0.516, 10.231, 1.745], [4.717, 3.598, 9.535], [5.523, 2.942, 6.633], [6.922, 0.118, 2.736], [4.362, 6.739, 1.741], [7.872, 7.195, 7.362], [4.131, 11.264, 3.861], [4.472, 0.027, 6.919], [4.816, 8.407, 7.673], [2.725, 6.026, 10.688], [10.295, 2.951, 4.847], [9.886, 11.383, 4.019]], "O": [[1.72, 11.233, 0.973], [9.267, 2.996, 0.477], [6.288, 1.76, 2.701], [2.881, 10.064, 3.902], [10.229, 1.407, 10.496], [5.094, 9.893, 6.768], [10.067, 1.246, 5.11], [7.755, 5.872, 6.249], [8.46, 10.428, 11.124], [1.185, 1.089, 9.495], [7.018, 3.351, 5.886], [10.962, 3.631, 10.434], [1.312, 8.761, 2.25], [3.423, 2.439, 9.487], [10.253, 5.156, 0.851], [3.193, 0.159, 8.079], [2.789, 5.251, 7.912], [4.08, 4.932, 10.446], [2.112, 3.067, 4.614], [10.725, 11.016, 8.764], [2.072, 3.625, 2.14], [5.259, 4.071, 7.944], [8.284, 7.024, 2.713], [2.094, 9.505, 10.893], [9.304, 10.044, 4.948], [6.174, 2.867, 10.171], [8.954, 9.287, 2.18], [10.729, 9.367, 6.73], [1.078, 5.437, 3.844], [11.343, 11.107, 3.099], [10.775, 6.292, 10.027], [1.307, 5.255, 11.36], [8.455, 8.595, 6.523], [4.443, 3.456, 1.921], [9.042, 4.119, 4.568], [10.341, 8.45, 9.183], [3.817, 0.526, 5.388], [0.82, 3.938, 8.185], [8.904, 6.606, 8.645], [3.568, 7.123, 0.252], [5.15, 1.559, 0.345], [8.602, 0.399, 2.968], [6.727, 10.898, 1.153], [6.329, 7.641, 8.065], [2.58, 3.076, 6.906], [6.034, 6.338, 1.6], [3.212, 0.083, 10.698], [3.835, 7.207, 6.849], [4.356, 3.226, 5.341], [3.451, 5.48, 2.525], [4.007, 8.154, 2.679], [8.047, 4.605, 1.631], [10.886, 9.878, 0.457], [8.947, 7.845, 0.472], [10.799, 2.056, 7.978], [5.648, 1.296, 7.258], [5.823, 10.731, 3.789], [7.129, 0.806, 10.746], [3.899, 8.955, 9.047], [3.816, 0.892, 2.567], [6.806, 5.207, 3.899], [1.254, 9.322, 8.404], [11.282, 3.159, 3.41], [11.127, 3.622, 6.23], [2.453, 5.655, 5.704], [2.068, 7.562, 4.4], [2.051, 7.167, 9.561]], "Si": [[9.342, 9.463, 0.554], [2.343, 8.755, 9.475], [4.887, 1.913, 1.892], [7.285, 5.761, 2.457], [11.226, 5.123, 11.032], [1.23, 3.846, 3.509], [11.115, 1.016, 9.188], [11.151, 9.534, 8.29], [7.649, 4.662, 5.184], [2.784, 0.972, 9.418], [2.562, 8.611, 3.28]]}}, "structure_relaxed_by_dft": {"cubic_cell_side_angstrom": 11.485, "positions_angstrom": {"B": [[8.697, 7.94, 1.857], [2.358, 10.769, 11.348], [3.065, 6.078, 6.843], [2.051, 4.079, 7.635], [3.309, 4.176, 2.144], [9.185, 4.251, 1.028], [10.137, 2.655, 10.991], [9.502, 9.308, 6.07], [6.148, 1.752, 10.922], [1.866, 6.215, 4.596], [11.379, 3.146, 7.47], [7.408, 11.21, 0.01], [3.024, 3.129, 5.575], [9.991, 7.099, 9.289]], "Ge": [[0.528, 10.212, 1.737], [4.713, 3.611, 9.511], [5.527, 2.935, 6.619], [6.901, 0.127, 2.734], [4.356, 6.752, 1.737], [7.863, 7.172, 7.357], [4.1, 11.263, 3.855], [4.454, 0.031, 6.912], [4.806, 8.396, 7.663], [2.722, 6.031, 10.674], [10.278, 2.941, 4.831], [9.868, 11.358, 4.007]], "O": [[1.732, 11.23, 0.987], [9.244, 2.975, 0.497], [6.281, 1.777, 2.698], [2.846, 10.063, 3.894], [10.209, 1.387, 10.496], [5.077, 9.878, 6.743], [10.053, 1.235, 5.105], [7.756, 5.846, 6.246], [8.445, 10.4, 11.107], [1.178, 1.09, 9.488], [7.034, 3.324, 5.878], [10.958, 3.61, 10.451], [1.314, 8.732, 2.231], [3.412, 2.458, 9.455], [10.239, 5.134, 0.879], [3.177, 0.163, 8.07], [2.783, 5.239, 7.903], [4.077, 4.933, 10.443], [2.123, 3.051, 4.577], [10.705, 10.987, 8.76], [2.059, 3.618, 2.108], [5.256, 4.083, 7.917], [8.275, 7.01, 2.72], [2.087, 9.511, 10.873], [9.277, 10.022, 4.934], [6.171, 2.877, 10.142], [8.958, 9.278, 2.176], [10.711, 9.352, 6.717], [1.064, 5.411, 3.835], [11.329, 11.081, 3.092], [10.757, 6.264, 10.032], [1.315, 5.255, 11.361], [8.44, 8.562, 6.5], [4.438, 3.477, 1.914], [9.037, 4.121, 4.543], [10.343, 8.426, 9.178], [3.786, 0.543, 5.387], [0.822, 3.909, 8.174], [8.889, 6.59, 8.646], [3.577, 7.141, 0.24], [5.146, 1.578, 0.341], [8.587, 0.41, 2.959], [6.713, 10.885, 1.152], [6.316, 7.621, 8.053], [2.579, 3.065, 6.879], [6.027, 6.341, 1.602], [3.222, 0.107, 10.687], [3.822, 7.202, 6.837], [4.367, 3.219, 5.322], [3.419, 5.495, 2.496], [4.003, 8.154, 2.698], [8.021, 4.593, 1.639], [10.884, 9.862, 0.442], [8.947, 7.824, 0.469], [10.764, 2.045, 7.971], [5.641, 1.292, 7.258], [5.797, 10.726, 3.789], [7.115, 0.803, 10.713], [3.903, 8.949, 9.047], [3.807, 0.913, 2.557], [6.782, 5.2, 3.904], [1.261, 9.312, 8.379], [11.261, 3.125, 3.388], [11.111, 3.609, 6.215], [2.462, 5.63, 5.686], [2.043, 7.545, 4.396], [2.044, 7.166, 9.545]], "Si": [[9.342, 9.439, 0.545], [2.34, 8.753, 9.461], [4.882, 1.934, 1.885], [7.268, 5.751, 2.464], [11.214, 5.107, 11.042], [1.223, 3.822, 3.484], [11.091, 1.006, 9.181], [11.138, 9.514, 8.275], [7.642, 4.646, 5.173], [2.776, 0.986, 9.407], [2.548, 8.597, 3.285]]}}, "run_times": ["melt and quench on the learned potential PET-MAD-S 1.6 (with VASP's single points, to correct its pressure), 6 runs (96 to 104 atoms): 3,520 to 12,433 s each on 4 vCPUs (Intel Xeon).", "r²SCAN+rVV10 relaxation in VASP, 6 runs (96 to 104 atoms): 685 to 949 s each on 16 vCPUs (AMD EPYC).", "r²SCAN response to a field in VASP, 4 runs (96 to 101 atoms): 1,964 to 2,367 s each on 16 vCPUs (AMD EPYC).", "r²SCAN response to a field in VASP (again, by damped steps, as the Born charges had missed their sum rule), 2 runs (99 to 101 atoms): 1,619 to 2,868 s each on 16 vCPUs (AMD EPYC, Intel Xeon).", "r²SCAN+rVV10 force constants in VASP, 4 runs (96 to 101 atoms): 985 to 2,125 s each on 16 vCPUs (AMD EPYC, Intel Xeon).", "r²SCAN+rVV10 elastic constants in VASP, 6 runs (96 to 104 atoms): 1,747 to 3,915 s each on 16 vCPUs (AMD EPYC).", "HSE06 levels in VASP, 4 runs (96 to 101 atoms): 226 to 349 s each on 16 vCPUs (AMD EPYC).", "r²SCAN optical spectrum in VASP, 4 runs (96 to 101 atoms): 494 to 991 s each on 16 vCPUs (AMD EPYC)."]}